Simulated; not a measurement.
{"formula": "Rb2Ca2BiP", "space_group": "P4mm", "property": "band gap", "method": {"name": "HSE06, without phonons or spin–orbit coupling, but for the values that name the coupling", "program": "dft", "known_error": "In our tests on 56 compounds of Tl, Pb or Bi, HSE06 without spin–orbit coupling missed the measured gap by 0.5 eV on average, and was usually too wide."}, "notes": ["The change that spin–orbit coupling makes to the gap is from HSE06 made self-consistent with it.", "In our tests on 16 gaps under 4 eV, HSE06 with the coupling was 0.2 eV narrower than measured on average, and it can be 1 eV narrower in an ionic crystal."], "values": {"band_gap_eV": 1.7, "gap_type": "indirect, but nearly direct", "valence_top_at": "Z", "conduction_bottom_at": "Γ", "least_direct_gap_eV": 1.71, "least_direct_gap_at": "Γ", "band_gap_with_spin_orbit_eV": 1.23, "least_direct_gap_with_spin_orbit_eV": 1.24}, "structure": {"cell": {"a": 5.204, "c": 8.209}, "sites": [["Rb", "1a", 0, 0, 0], ["Rb", "1b", 0.5, 0.5, 0.2599], ["Ca", "2c", 0.5, 0, 0.6556], ["Bi", "1a", 0, 0, 0.4344], ["P", "1b", 0.5, 0.5, 0.8164]], "relaxed_in": "r²SCAN+rVV10", "starting_structure": "a calculated one from the Open Quantum Materials Database"}, "ground_state": {"method": "r²SCAN+rVV10", "program": "dft", "energy_above_hull_meV_per_atom": 32, "band_gap_eV": 1.55, "band_gap_with_spin_orbit_eV": 1.13, "magnetic_order": "none"}, "run_times": {"this_property": ["HSE06 single point with band energies, 2 runs (6 atoms): 8 s (18 k-points, bands at 1 k-point) and 17 s (75 k-points, bands at 5 k-points) on 16 vCPUs (Intel Xeon).", "HSE06+SOC single point with band energies (6 atoms, 18 k-points, bands at 1 k-point): 36 s on 16 vCPUs (Intel Xeon).", "Together these used 16 vCPU-minutes."]}}